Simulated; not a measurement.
{"formula": "RbTlBe2F8", "space_group": "C2/m", "property": "spin–orbit splittings at the band edges", "method": {"name": "r²SCAN with spin–orbit coupling", "program": "dft", "known_error": "In our tests on 11 semiconductors with no atom heavier than tellurium, r²SCAN's split-off energies were typically 5% under the measured ones (in Carrier and Wei, arXiv:cond-mat/0403409), while its gaps are usually too narrow, and its spin splittings have had only one test against measurement (Sakano et al., arXiv:1205.3005)."}, "notes": ["The bands, and so the gap, were made self-consistent with spin–orbit coupling, with no atom moved.", "The crystal has an inversion, which with time reversal keeps every level twofold, so no band's spins are split.", "Coordinates of k are in the reciprocal axes of the conventional cell.", "The remaining notes are on the crystal's structure and ground state.", "The gap of a halide in r²SCAN is typically 25 to 35% too narrow, by our tests."], "structure": {"cell": {"a": 8.143, "b": 5.425, "c": 8.383, "beta": 95.51}, "sites": [["Rb", "2a", 0, 0, 0], ["Tl", "2c", 0, 0, 0.5], ["Be", "4i", 0.385, 0, 0.7109], ["F", "4i", 0.2653, 0, 0.5507], ["F", "4i", 0.3111, 0, 0.8649], ["F", "8j", 0.0034, 0.2647, 0.3057]], "relaxed_in": "r²SCAN", "starting_structure": "a calculated one from the Alexandria database"}, "values": {"r²SCAN_gap_without_the_coupling_eV": 3.83, "r²SCAN_gap_with_the_coupling_eV": 3.84, "valence_top_at": "zone-boundary point k = (0, 0, 0.5)", "conduction_bottom_at": "Γ", "valence_spin_splitting_meV": 0, "valence_spin_splitting_coefficient_α_eV_Å": 0, "conduction_spin_splitting_meV": 0, "conduction_spin_splitting_coefficient_α_eV_Å": 0}, "ground_state": {"method": "r²SCAN", "program": "dft", "energy_above_hull_meV_per_atom": 40, "magnetic_order": "none"}, "notes_on_the_results": {"notes": ["Without the coupling, neither edge is a threefold level that lies clear of the other bands, so no split-off energy is given."]}, "run_times": {"this_property": ["r²SCAN+SOC single point with band energies (12 atoms, 50 k-points, with a search for the band edges over many further k-points): 14 s on 16 vCPUs (Intel Xeon)."]}}